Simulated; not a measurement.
{"formula": "MgAg3In", "space_group": "P2_1/c", "property": "electric field gradients and quadrupole couplings", "method": {"name": "r²SCAN", "program": "dft", "known_error": "In our tests on 74 crystals, 83 quadrupole couplings of various elements lay typically 10% from the measured ones, and within 25% four times in five, though small ones can be far off."}, "notes": ["The gradients are for atoms at rest. Vzz is the tensor's principal value of largest size. A coupling is the size of eQVzz/h, for the isotope's tabulated quadrupole moment Q (Stone, IAEA, INDC(NDS)-0833, 2021). A site's number counts its element's sites in the structure's order.", "Spin–orbit coupling is left out, which can move the gradients at and beside In. In our tests it moved some heavy elements' by next to nothing, and Bi's in Bi₂Se₃ by over half."], "caution": "Some of these results are doubtful; see the notes after them.", "values": {"sites": {"Mg": {"Vzz_1e21_V_per_m2": -0.6, "asymmetry": 0.45, "isotope": "25Mg", "quadrupole_coupling_size_MHz": 2.91, "highest_NQR_line_MHz": 0.841}, "Ag1": {"Vzz_1e21_V_per_m2": -4.92, "asymmetry": 0.79}, "Ag2": {"Vzz_1e21_V_per_m2": 5.07, "asymmetry": 0.78}, "Ag3": {"Vzz_1e21_V_per_m2": -2.18, "asymmetry": 0.87}, "In": {"Vzz_1e21_V_per_m2": 5.82, "asymmetry": 0.87, "Vzz_axis": "at 88° to its shortest bond (to Ag)", "isotope": "115In", "quadrupole_coupling_size_MHz": 109, "highest_NQR_line_MHz": 16.9}}}, "structure": {"cell": {"a": 7.398, "b": 5.676, "c": 9.29, "beta": 104.24}, "sites": [["Mg", "4e", 0.1521, 0.1782, 0.1755], ["Ag", "4e", 0.067, 0.6885, 0.1098], ["Ag", "4e", 0.3175, 0.0631, 0.4738], ["Ag", "4e", 0.4557, 0.6922, 0.7173], ["In", "4e", 0.2722, 0.5606, 0.4133]], "relaxed_in": "r²SCAN", "starting_structure": "a calculated one from the Alexandria database"}, "ground_state": {"method": "r²SCAN", "program": "dft", "energy_above_hull_meV_per_atom": 53, "magnetic_order": "none"}, "notes_on_the_results": {"notes": ["By Löwdin's projections, In's p orbital along the axis of Vzz holds 0.91 electrons, and the two across it 1.03 each on average. These counts move charge from anions to cations, so they compare only between sites with like neighbours, and to about 0.03 electron. In our tests an imbalance of under 0.2 electron followed the gradient poorly.", "At Mg, Ag1, Ag2 and Ag3, a coarser mesh of k-points may change the gradient by up to a quarter, or by 0.04 × 10²¹ V/m² where it is small.", "Where the asymmetry is near 1, Vzz's sign and axis say little.", "The remaining notes are on the crystal's structure and ground state.", "Started from a learned potential's guess instead, DFT relaxes the crystal into another form, with space group P2_1/c and 18.64 Å³ per atom, which is 21 meV per atom lower, and which the energy above the hull doesn't count."]}, "run_times": {"this_property": ["r²SCAN single point with electric field gradients, 2 runs (20 atoms): 56 s (240 k-points) and 66 s (480 k-points) on 16 vCPUs (Intel Xeon).", "r²SCAN single point (20 atoms, 240 k-points): 53 s on 16 vCPUs (Intel Xeon).", "Together these used 47 vCPU-minutes."]}}